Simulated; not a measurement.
{"formula": "Zr3Si", "space_group": "P4_2/n", "property": "a calculation that gave no result", "of": {"calculation": "the Boltzmann equation for a metal", "settings": {"spin-orbit": false, "functional": "PBEsol"}}, "method": {"name": "An attempt at harmonic phonons and their coupling to the electrons by linear response in PBEsol, without spin–orbit coupling, and then at the Boltzmann equation", "program": "dft"}, "structure": {"origin_choice": 2, "cell": {"a": 11.025, "c": 5.444}, "sites": [["Zr", "8g", 0.0338, 0.5707, 0.2403], ["Zr", "8g", 0.1121, 0.2223, 0.0275], ["Zr", "8g", 0.1417, 0.6678, 0.7178], ["Si", "8g", 0.0448, 0.2077, 0.5374]], "relaxed_in": "r²SCAN", "starting_structure": "a calculated one from the Materials Project"}, "ground_state": {"method": "r²SCAN", "program": "dft", "energy_above_hull_meV_per_atom": 24, "magnetic_order": "none"}, "notes_on_the_results": {"notes": ["It was stopped before it finished. It's in PBEsol since the DFT code's linear response in r²SCAN could have outlasted the time that we give a run."]}, "run_times": {"this_calculation": ["PBEsol single point (32 atoms, 12 k-points): 17 s on 4 vCPUs (AMD EPYC).", "PBEsol single point (32 atoms, 160 k-points): 18 s on 16 vCPUs (AMD EPYC).", "PBEsol relaxation (32 atoms, 72 k-points, 6 steps): 24 s on 16 vCPUs (AMD EPYC).", "PBEsol DFPT electron–phonon coupling with its ground state, Boltzmann resistivity and Eliashberg equations, unfinished (32 atoms, 32 k-points, 4-point q-mesh): 20 h on 60 vCPUs (Intel Xeon).", "Together these used 1200 vCPU-hours."]}}